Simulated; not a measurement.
{"formula": "C5H5AgClN3O3", "space_group": "P2_12_12", "property": "point defect", "of": {"defect": "O vacancy", "site": ["O", "4c", 0.1245, 0.9058, 0.3423]}, "method": {"name": "r²SCAN+rVV10 supercell at one k-point, searched from several starting structures in PBEsol, corrected for its size, and set against HSE06's band edges", "program": "VASP 6.6.1, with our DFT code for the band edges and the permittivity, and pydefect 0.10.1 for the correction", "known_error": "Seven anion vacancies' levels were 0.6 eV from measured ones on average; formation energies were 0.5 eV off for Schottky and Frenkel pairs, nearly all in halides, and a like calculation of neutral oxygen vacancies was 0.8 eV off."}, "notes": ["The remaining notes are on the crystal's structure and ground state.", "r²SCAN+rVV10 puts Cu's and Ag's filled d levels too high, so such a compound's gap is typically 0.6 to 1.1 eV too narrow, and can close."], "caution": "Some of these results are doubtful; see the notes after them.", "values": {"host_band_gap_eV": 3.72, "stable_charges": [0], "further_charges_may_be_stable": true, "transition_levels": [], "formation_energy_with_fermi_level_at_valence_band_top_eV": {"+1": -0.58, "0": -0.8}, "formation_energy_with_fermi_level_in_mid_gap_eV": -0.8, "growth_for_these_energies": {"chemical_potentials_from_elements_at_0_K_eV": {"O": -2.08}, "in_equilibrium_with": ["the phases into which the crystal would decompose, in its place", "elemental C", "solid CO₂ from the Materials Project", "solid C₃H₃O₃N₃ from the Materials Project"]}}, "structure": {"cell": {"a": 7.677, "b": 13.062, "c": 8.171}, "sites": [["Ag", "4c", 0.1007, 0.2337, 0.2965], ["C", "4c", 0.085, 0.6528, 0.009], ["C", "4c", 0.1618, 0.5817, 0.2548], ["C", "4c", 0.1869, 0.5847, 0.9178], ["C", "4c", 0.2238, 0.0101, 0.9927], ["C", "4c", 0.2357, 0.0094, 0.8235], ["O", "4c", 0.1268, 0.3969, 0.5315], ["O", "4c", 0.1245, 0.9058, 0.3423], ["O", "4c", 0.1791, 0.7773, 0.5021], ["N", "4c", 0.0718, 0.6521, 0.1702], ["N", "4c", 0.2061, 0.5954, 0.7494], ["N", "4c", 0.2272, 0.86, 0.4376], ["H", "4c", 0.0949, 0.6162, 0.6902], ["H", "4c", 0.1461, 0.5834, 0.3861], ["H", "4c", 0.1465, 0.9537, 0.0575], ["H", "4c", 0.1678, 0.9517, 0.7526], ["H", "4c", 0.2599, 0.5314, 0.698], ["Cl", "4c", 0.0298, 0.2536, 0.9042]], "relaxed_in": "r²SCAN+rVV10", "starting_structure": "a measured one from the Crystallography Open Database"}, "ground_state": {"method": "r²SCAN+rVV10", "program": "our DFT code", "energy_above_hull_meV_per_atom": 459, "magnetic_order": "none"}, "notes_on_the_results": {"notes": ["Its formation energy is below zero at every Fermi level, so either the crystal takes up this defect in bulk, or a competing phase that would limit it isn't listed.", "Charges from +4 to 0 were calculated, in a supercell of 144 atoms whose images lie 11.2 Å apart. There, at one mean-value k-point, away from Γ, VASP relaxed seven defect structures with PBEsol, and then, with r²SCAN+rVV10, the best at each charge that the defect held. A relaxation stops, often at its first step in the second functional, once it is predicted to gain under 4 meV more in the first or 8 meV in the second, and that gain is counted. One that runs out of steps may have up to 50 meV left. The size correction (after Kumagai and Oba) uses a static permittivity taken as 4.1 to 4.6 by axis. In our DFT code's perturbation theory with r²SCAN a polar vibration is too near zero in frequency to fix the permittivity, and that vibration is taken as real and very soft. Of two sites it is on the one that is lowest at a charge of +2, by 0.01 eV in PBEsol. Its other charges were started only there, and on another site its levels may differ.", "Aligned by the mean electrostatic potential, HSE06's valence-band top lies 0.61 eV below r²SCAN+rVV10's, and its conduction-band bottom 0.43 eV above r²SCAN+rVV10's, whose gap is 2.68 eV with the supercell's settings. Unless it is said below, a deep level stays put while those edges move, so its depth changes by that edge's shift.", "The defect is neutral at every Fermi level, with no level in the gap. No positive state was found to be stable in the gap (though the crossing (+1/0) lies only 0.21 eV inside the valence band).", "At a charge of 0, its nearest N (at first 1.26 Å away) moves about 0.25 Å inwards.", "By these energies the crystal can't form from Cl₂, H₂, N₂ and O₂ at 1000 K and 1 bar (−1.20 eV for Cl, −0.71 eV for H, −1.03 eV for N and −1.10 eV for O), so, of the growths that its competing phases allow, the one that needs the least of those gases is taken, whether or not it is the best. These energies put the crystal 459 meV per atom above its competing phases of other formulas, so it is taken as level with them, which narrows the chemical potentials' range or fixes them.", "It didn't settle on every site, so a lower one may have been missed. No run was made at a negative charge, since the search stops where PBEsol shows no level of the defect's own for more electrons, so such a state isn't ruled out.", "The charge +1 would be stable if its energy weren't taken to move with the valence-band top from r²SCAN to HSE06. In our runs HSE06 gave about two thirds of such defects a positive charge, so any level near that band may be wrong, and +1 may be stable.", "No growth is in equilibrium with so unstable a crystal. Its own atoms' chemical potentials are on average 0.46 eV higher than those that are used, and one element's may be many times that, which would shift the formation energies, but not the levels.", "At a charge of +1, where it isn't stable, the last carriers may be the band's own, which only so small a cell holds near the defect. HSE06 often makes so wide a gap too narrow, by a few tenths of an eV or, in the widest, by over 2 eV, so levels may lie further from one edge or both than is given, and one just inside the true gap may be missed. The edges' error also passes into the formation energies of charged states, and of those with a shallow or localised carrier.", "The remaining notes are on the crystal's structure and ground state.", "Its volume ends 5% smaller than in the measured structure from which it began. The calculation leaves out thermal and zero-point expansion."]}, "run_times": {"this_property": ["Our DFT code, r²SCAN single point, 2 runs (72 atoms): 15 s (18 k-points) and 33 s (75 k-points) on 16 vCPUs (AMD EPYC).", "Our DFT code, r²SCAN single point with band energies, 4 runs (72 atoms): from 19 s (18 k-points, bands at 7 k-points) to 28 s (18 k-points, bands at 20 k-points) on 16 vCPUs (AMD EPYC), summing to 1.7 min.", "Our DFT code, HSE06 single point with band energies (72 atoms, 8 k-points, bands at 3 k-points): 4.2 min on 32 vCPUs (AMD EPYC).", "Our DFT code, r²SCAN DFPT Γ-point phonons, permittivity and Born charges with their ground state (72 atoms, 18 k-points, further k-points of its own for the field's response): 9.2 min on 16 vCPUs (AMD EPYC).", "pydefect, finite-size charge corrections, 7 runs: 2 to 4 s each on 4 vCPUs, summing to 21 s.", "Its runs, timed or not, include those on the perfect crystal, and any on an element, but not those behind its hull of competing phases."]}}